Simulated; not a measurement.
{"what": "One He atom of 15 eV hits bare W(100), along the normal, as an ion from a plasma would", "aimed_at": "point 12 of an evenly scattered sequence", "series": "Other records change one of the energy, the projectile, the angle, the aim and the surface.", "method": "Born–Oppenheimer dynamics on r²SCAN forces from plane-wave PAW DFT in VASP, at a cutoff of 400 eV, with the PAW files W_sv_GW and He_GW, one k-point off Γ, Gaussian smearing of 0.2 eV and no dipole correction. Our script moved the atoms by velocity Verlet, with a varying time step. The slab was relaxed in r²SCAN, to forces of 0.04 eV/Å, and starts at rest, with no thermal or zero-point motion. The He arrives as a neutral atom with 15 eV far from the surface, and stands for an ion that has been neutralised on its way in. The atoms at the slab's back are on weak springs, with friction and a mass of at least 16 daltons, so that they take up the shock as a deep solid would. Atoms over 3.6 Å to the side of the first contact have a weaker friction, which takes up what would have spread sideways, unless the projectile has touched them or they're off their sites. Spin-polarised states are tried as atoms come loose, but only for H and for those with two or more unpaired electrons when free, and not always for fast ones, which can be taken out from 1 Å beyond a bond's length. If a trial's state is lower, and the atom or group that gains the moment is loose, that gets the difference back as motion, having been pulled back by too high a state. Otherwise the difference is lost. Whatever comes clear of the slab is taken out of the cell, and its energy is corrected for the rest of its way by calculating it and the slab apart. The run ends 60 fs after the last atom had 1 eV or was on its way out, or at a limit of time or steps. It goes on for up to 510 fs after the hardest collision while a halogen, or a projectile heavier than He, is driven in and most of the energy is potential, since it may then rebound. If a bond has changed, an atom other than H is over 2 Å from its place, or the slab has gained or lost an atom, it's then relaxed with its back held, which is a sudden quench.", "surface": "The slab was cut from the bulk crystal, with 7 atomic layers. The lowest 2 are held at the bulk's places. The cell is narrower than the usual one, in which the electrons converged too slowly. That should matter little, since He of this energy hardly moves W. For this impact it was thickened by 1.6 Å of its crystal. The cell is W₆₄, over 80 Å², and 11.1 Å thick. Here only 8 atoms count as its back, and the rest are free. In r²SCAN its top layer relaxed into the c(2×2) zigzag, with its atoms 0.28 Å to either side of their ideal places.", "known_errors": "This is one trajectory, and no yield or mean. The first collision changes smoothly with the aim and the energy, but what leaves and what damage stays can change wholly with a shift of a few tenths of an Å, as a real surface's vibrations would bring. The surface is undamaged, where one under a plasma is soon disordered. The electrons stay in their ground state, so an ion's neutralisation energy and any heating of the electrons are left out. Along the part of its path that lies no more than 1 Å outside the slab, Lindhard and Scharff's formula puts the projectile's loss to them at 0.9 eV (6% of its energy), which is only a rough guide for so slow an atom. The usual cells' sizes and frictions were tested with the learned potential NEP89 and a ZBL repulsion, on 780 impacts of Ar at 25 to 75 eV on 13 surfaces, against cells of about 800 to 1,500 atoms, which for the amorphous ones were wider but no deeper. The projectile's fate was the same in 97%, and the energy that it kept differed by a mean 0.4% of the impact's. Where either cell lost an atom off its top, both lost as many in about 70%. The counts of broken bonds differed by 28% of their mean. In r²SCAN this method passed our check against measured scattering and trapping of noble gases on Pt and W, which doesn't test damage or sputtering. For Xe of 4 to 14 eV on Pt(111), the 89 of 96 trajectories that left at the measured angles lost a mean 47% of their energy, against 53% measured at 800 K (Rettner, Barker and Bethune, Phys. Rev. Lett. 67, 2183 (1991), read off a later replot). Their mean error was 11% of the loss, and 34% of its larger changes, of which 94% had the right sign. That met the mark that we had set beforehand. Of He atoms of 8, 15 and 25 eV on W(100), in a narrower cell of 64 atoms with the c(2×2) reconstruction, 0 of 32, 4 of 32, 9 of 32 weren't reflected, which a thin slab and a short run overstate, against 1%, 6%, 20% measured (van Gorkum and Kornelsen, Radiat. Eff. 52, 25 (1980)). That met the mark that we had set beforehand.", "depths": "Depths count down from the host's top, which is the highest atom of its own elements in the slab at rest, outside any loose molecule, and are negative above that. Bonds are judged by distance.", "first_atoms_near_the_line_of_flight_in_r²SCAN": [{"atom": "W", "depth_Å": 0.0, "off_the_line_by_Å": 1.08, "bonded_to": "9 W", "its_shortest_bond_Å": 2.49, "Bader_charge_e": -0.11}, {"atom": "W", "depth_Å": 1.5, "off_the_line_by_Å": 1.44, "bonded_to": "13 W", "its_shortest_bond_Å": 2.49, "Bader_charge_e": 0.07}, {"atom": "W", "depth_Å": 3.1, "off_the_line_by_Å": 0.83, "bonded_to": "14 W", "its_shortest_bond_Å": 2.72, "Bader_charge_e": 0.02}, {"atom": "W", "depth_Å": 4.66, "off_the_line_by_Å": 1.48, "bonded_to": "14 W", "its_shortest_bond_Å": 2.72, "Bader_charge_e": 0.03}], "outcome_in_r²SCAN": "The He is reflected, and keeps 12.30 eV (82.0% of its energy). Nothing else leaves within 112 fs. No bond is left broken or new.", "the_trajectory_in_r²SCAN": {"fs": 112, "steps": 96, "the_projectile's_greatest_depth_Å": 0.36, "its_closest_approaches_Å": {"W": 1.2}, "what_came_clear": [{"what": "He", "through": "the top", "clear_after_fs": 48, "kinetic_energy_far_away_eV": 12.3, "degrees_from_the_normal": 29, "turned_by_degrees": 151, "cost_of_the_rest_of_its_way_when_taken_out_eV": 0.0}], "greatest_kinetic_energy_of_one_of_the_slab's_atoms_eV": {"W": {"in_the_trajectory": 0.93, "from_a_head-on_collision_of_two_free_atoms": 1.25}}, "where_the_energy_is_at_the_end_eV": {"the_motion_of_all_that_left": 12.3, "the_motion_of_all_that_stayed": 0.97, "potential_energy": 1.51, "taken_up_by_friction": 0.17, "lost_by_the_total's_error": 0.05}, "some_steps": {"columns": ["fs", "the projectile's depth, Å", "its kinetic energy, eV", "its nearest atom, Å", "the slab's kinetic energy, eV", "the potential energy, eV"], "rows": [[0.5, -3.32, 14.97, "W 3.49", 0.0, 0.03], [2.9, -2.67, 14.9, "W 2.88", 0.0, 0.1], [5.3, -2.02, 14.7, "W 2.29", 0.0, 0.29], [7.8, -1.37, 13.87, "W 1.75", 0.0, 1.13], [10.5, -0.74, 9.4, "W 1.35", 0.02, 5.62], [13.6, -0.22, 10.51, "W 1.52", 0.18, 4.3], [16.4, 0.16, 9.42, "W 1.51", 0.23, 5.35], [19.9, 0.36, 5.58, "W 1.36", 0.41, 9.02], [28.6, -0.15, 1.78, "W 1.20", 1.53, 11.77], [32.7, -0.68, 8.73, "W 1.58", 2.25, 4.04], [41.2, -2.36, 12.21, "W 2.62", 2.17, 0.61], [46.5, -3.5, 12.3, "W 3.75", 1.97, 0.7], [87.8, null, null, null, 0.97, 1.63]]}}, "the_hardest_collision": {"about": "The step with the greatest force on the projectile, before anything had left. Its potential energy counts from the slab at rest and the projectile far away, and is a single point in each method on r²SCAN's structures. ", "fs": 28.6, "depth_Å": -0.15, "nearest_atom": "W", "distance_Å": 1.2, "r²SCAN_force_eV_per_Å": 35.1, "the_projectile's_kinetic_energy_eV": 1.78, "potential_energy_eV": {"r²SCAN": 11.77, "r²SCAN+rVV10": 11.72, "PBEsol": 11.28, "RPBE": 12.27}, "the_methods'_spread": "0.99 eV, which is 7% of the impact's energy"}, "starting_structure": {"about": "36 atoms at and beneath the first contact, relaxed in r²SCAN. All places are in Cartesian Å, with x and y from the aim, and z from the host's top. The line of flight crosses x = y = 0 at z = 2.00.", "cell": [[0.0, 8.942, 0.0], [-8.942, -4.471, 0.0], [0.0, 0.0, 25.1]], "atoms": ["W 0.24 1.05 0.00", "W -1.97 -1.74 0.00", "W 2.50 -1.74 0.00", "W -1.97 2.73 0.00", "W 0.24 -3.42 0.00", "W 2.50 2.74 0.00", "W -4.24 1.06 0.00", "W 4.71 1.06 0.00", "W 0.25 -1.42 -1.50", "W -1.98 0.74 -1.50", "W 2.49 0.74 -1.50", "W 0.25 3.05 -1.50", "W -1.98 -3.73 -1.50", "W -4.22 -1.42 -1.50", "W 2.49 -3.73 -1.50", "W 4.72 -1.42 -1.50", "W 0.25 0.79 -3.10", "W -1.98 -1.47 -3.10", "W 2.49 -1.47 -3.10", "W -1.98 3.00 -3.10", "W 0.25 -3.68 -3.10", "W 2.49 3.00 -3.10", "W -4.22 0.79 -3.10", "W 4.72 0.79 -3.10", "W 0.26 -1.45 -4.66", "W -1.98 0.78 -4.66", "W 2.49 0.78 -4.66", "W 0.26 3.02 -4.66", "W -1.98 -3.69 -4.66", "W 2.49 -3.69 -4.66", "W -4.22 -1.45 -4.66", "W 4.73 -1.45 -4.66", "W 0.26 0.78 -6.27", "W -1.97 -1.45 -6.27", "W 2.50 -1.45 -6.27", "W -1.97 3.02 -6.27"]}, "run_times": ["r²SCAN relaxation in VASP, 3 runs (64 atoms): 2,251 to 3,655 s each on 32 vCPUs (AMD EPYC).", "single points of a free atom or molecule in VASP, in several spin states (r²SCAN) (1 atoms): 33 s on 16 vCPUs (AMD EPYC).", "a leg of a r²SCAN trajectory in VASP (65 atoms): 7,775 s on 32 vCPUs (AMD EPYC).", "single points in VASP (r²SCAN, r²SCAN+rVV10, PBEsol, RPBE), 2 runs (64 to 65 atoms): 1,045 to 1,292 s each on 32 vCPUs (AMD EPYC, Intel Xeon).", "single points of a free atom or molecule in VASP, in several spin states (r²SCAN, r²SCAN+rVV10, PBEsol, RPBE) (1 atoms): 79 s on 16 vCPUs (AMD EPYC).", "r²SCAN relaxation in VASP, after an impact (64 atoms): 1,845 s on 32 vCPUs (AMD EPYC).", "r²SCAN single point in VASP, with Bader's charges by critic2 (64 atoms): 726 s on 32 vCPUs (Intel Xeon)."]}